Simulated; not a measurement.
{"reaction": "PH2(vinyl) → PH2 + vinyl", "what": "Loss of vinyl from vinylphosphine as a radical, in the gas", "ligands": {"vinyl": "vinyl"}, "about": "Each species is calculated as one uncharged molecule in vacuum, in its lowest form found, whatever its form in a real solid, liquid or vapour. Molecules are chosen to fill series, and some have never been made.", "series": ["Loss of vinyl from MH2(vinyl) as a radical, in the gas", "Loss of X from PH2X as a radical, in the gas", "Loss of vinyl from P(vinyl)Z2 as a radical, in the gas"], "method": {"program": "The DFT code, in Gaussian basis sets, with all electrons and scalar relativity (X2C).", "structures": "Shapes, conformers and spins were searched with the learned potential OrbMol-v2. The lowest few of each spin were then relaxed in PBE0-D3(BJ), which also gave the harmonic vibrations. That used x2c-TZVPPall on C and H, and the energies' basis on other atoms.", "energies": "Single points on those structures, each with a search for lower electronic states, in x2c-TZVPPall (quadruple zeta from K on) with added diffuse functions, and with no counterpoise correction. Open shells are unrestricted, and so is a singlet where that lowers it. Each species has the spin that is lowest in ωB97M-V, which is the main method. ωB97M(2) is a double hybrid.", "CCSD(T)": "On restricted Hartree–Fock orbitals, in x2c-TZVPPall, plus MP2's change on going to x2c-QZVPPall with added diffuse functions. Hf to Hg instead have cc-pwCVTZ-PP and cc-pwCVQZ-PP, with core potentials. The valence is correlated, with any shells just under it, and the rest is frozen. It isn't extrapolated to a complete basis.", "thermal_terms": "An ideal gas at 1 bar, of rigid rotors with PBE0-D3(BJ)'s unscaled harmonic vibrations. The entropy of modes under about 100 cm⁻¹ is damped by Grimme's formula. Only one conformer counts, so entropies and free energies of floppy molecules are rough. All the methods share these terms, and the spin–orbit shift.", "charges_and_bond_orders": "Intrinsic charges and spin populations come from the DFT code's own form of intrinsic atomic orbitals, and bond orders are Wiberg–Mayer indices in similar orbitals.", "spin_orbit_coupling": "Only degenerate radicals' first-order lowering is counted, from their PBE0 orbitals, or for a free atom from the DFT code's built-in PBE atom."}, "check_against_measurements": "This reaction counts as unchecked, as the check had too few cases like it. On 36 measured main-group bond enthalpies (nearly all to H, halogens or alkyls, and none of them to Ga or In), ωB97M-V is off by a mean of 10 kJ/mol (3.1%), and passes the marks that were set beforehand.", "check_of_the_search": "Of 139 random reactions that were searched again, with 2.5 times the effort and other random starts, 0 of 263 species and 2 of 32 saddles came out over 4 kJ/mol lower. The largest fall in a barrier was 41 kJ/mol (13%). The reaction enthalpies moved by a mean of 0.1 kJ/mol (0.04%). That leaves out 1 whose repeat hadn't ended.", "products_less_reactants": {"enthalpy_at_298_K_kJ_per_mol": {"ωB97M-V": 343.0, "PBE0-D3(BJ)": 332.3, "r²SCAN-D4": 312.5, "ωB97M(2)": 345.3, "CCSD(T)": 334.5}, "agreement": "The 5 values agree on its sign. They span 33 kJ/mol, or 10% of ωB97M-V's.", "its_parts_kJ_per_mol": {"ωB97M-V electronic energy": 362.3, "spin–orbit shift": 0.0, "PBE0-D3(BJ) zero-point energy": -25.7, "heating to 298 K": 6.3}, "PBE0-D3(BJ)_entropy_at_298_K_J_per_mol_K": 166, "ωB97M-V_Gibbs_energy_at_1_bar_kJ_per_mol": {"298 K": 294, "500 K": 260, "700 K": 226}, "D3(BJ)_dispersion's_part_of_PBE0's_value_kJ_per_mol": 6.4}, "the_broken_bond_in_PBE0-D3(BJ)": {"ligand": "vinyl", "distances_Å": {"P–C": 1.823}, "bond_order": 1.01, "relaxed_force_constant_N_per_m": 311, "ligand's_intrinsic_charge_e": -0.17, "ligand's_Bader_charge_e": -0.54, "electronic_energy_to_part_the_unrelaxed_fragments_kJ_per_mol": 367, "their_relaxation_afterwards_kJ_per_mol": {"the rest": 0, "the ligand": -16}}, "ceilings_on_the_rate": {"method": "A rough ceiling, as no path was searched: the equilibrium constant, times the rate at which the two products would rejoin if every collision of hard spheres 5 Å across did so, and at most kT/h. A barrier to rejoining, a change of spin or the need to line up makes the real rate lower, perhaps by powers of ten. It's the forward rate alone, in the high-pressure limit, so a small molecule at a reactor's pressure can be far slower, and a surface far faster. The rates aren't checked against measurements, and an error of 10 kJ/mol changes one 8-fold at 300 °C. The methods share their entropies, whose error can be tenfold too, and isn't in the spread.", "200 °C": {"log10_of_the_rate_per_s": {"ωB97M-V": -19.2, "PBE0-D3(BJ)": -18.0, "r²SCAN-D4": -15.8, "ωB97M(2)": -19.4, "CCSD(T)": -18.2}, "spread_across_methods_in_powers_of_ten": 3.6, "in_ωB97M-V": {"set_by": "the products' parting", "ΔH_kJ_per_mol": 344, "log10_of_the_prefactor_of_exp(−ΔH/RT)_per_s": 18.8}}, "300 °C": {"log10_of_the_rate_per_s": {"ωB97M-V": -12.6, "PBE0-D3(BJ)": -11.6, "r²SCAN-D4": -9.8, "ωB97M(2)": -12.8, "CCSD(T)": -11.8}, "spread_across_methods_in_powers_of_ten": 3.0, "in_ωB97M-V": {"set_by": "the products' parting", "ΔH_kJ_per_mol": 344, "log10_of_the_prefactor_of_exp(−ΔH/RT)_per_s": 18.7}}, "400 °C": {"log10_of_the_rate_per_s": {"ωB97M-V": -8.0, "PBE0-D3(BJ)": -7.1, "r²SCAN-D4": -5.6, "ωB97M(2)": -8.1, "CCSD(T)": -7.3}, "spread_across_methods_in_powers_of_ten": 2.5, "in_ωB97M-V": {"set_by": "the products' parting", "ΔH_kJ_per_mol": 343, "log10_of_the_prefactor_of_exp(−ΔH/RT)_per_s": 18.7}}}, "species": [{"species": "PH2(vinyl)", "name": "vinylphosphine", "formula": "C2H5P", "spin": "singlet", "starts_relaxed": {"by the learned potential": 32, "by DFT, until clearly higher": 4}, "in_PBE0-D3(BJ)": {"bonds_to_the_centre": [{"ligand": "H", "count": 2, "distances_Å": {"P–H": 1.422}, "bond_order": 0.97, "relaxed_force_constant_N_per_m": 325, "ligand's_intrinsic_charge_e": -0.01}, {"ligand": "vinyl", "count": 1, "distances_Å": {"P–C": 1.823}, "bond_order": 1.01, "relaxed_force_constant_N_per_m": 311, "ligand's_intrinsic_charge_e": -0.17}], "angles_degrees": {"C–P–H": [97], "H–P–H": [92]}, "centre's_charge_e": {"intrinsic": 0.18, "Bader": 1.55}, "dipole_moment_D": 1.1, "highest_filled_level_eV": -7.41, "orbital_gap_eV": 6.91, "zero_point_energy_kJ_per_mol": 157.2, "entropy_at_298_K_J_per_mol_K": 281, "strongest_harmonic_infrared_bands_[cm⁻¹,km/mol]": [[823, 25], [899, 26], [996, 36], [1032, 20], [2384, 109]], "atoms_Å": "P 0.000 0.000 0.000; H -0.980 -0.939 0.426; H -0.464 0.980 0.920; C 2.580 -0.816 0.465; C 1.383 -0.631 1.006; H 3.416 -1.190 1.046; H 2.766 -0.599 -0.582; H 1.225 -0.857 2.056"}}, {"species": "PH2", "name": "phosphorus dihydride", "formula": "H2P", "spin": "doublet", "⟨S²⟩_in_ωB97M-V": 0.753, "starts_relaxed": {"by the learned potential": 8, "by DFT, until clearly higher": 3}, "in_PBE0-D3(BJ)": {"bonds_to_the_centre": [{"ligand": "H", "count": 2, "distances_Å": {"P–H": 1.423}, "bond_order": 1.0, "relaxed_force_constant_N_per_m": 329, "ligand's_intrinsic_charge_e": 0.01}], "angles_degrees": {"H–P–H": [91]}, "centre's_charge_e": {"intrinsic": -0.02, "Bader": 1.03}, "centre's_intrinsic_spin_population": 1.05, "dipole_moment_D": 0.58, "highest_filled_level_eV": -7.24, "orbital_gap_eV": 4.13, "zero_point_energy_kJ_per_mol": 35.3, "entropy_at_298_K_J_per_mol_K": 213, "strongest_harmonic_infrared_bands_[cm⁻¹,km/mol]": [[1116, 17], [2388, 48], [2398, 57]], "atoms_Å": "P 0.000 0.000 0.000; H -0.328 -0.285 1.355; H 1.155 -0.830 0.067"}}, {"species": "vinyl", "name": "vinyl radical", "formula": "C2H3", "smiles": "[CH]=C", "spin": "doublet", "⟨S²⟩_in_ωB97M-V": 0.762}], "run_times": ["search over shapes, conformers and spins, with the learned potential OrbMol-v2, 3 runs (3 to 8 atoms): 6 to 20 s each on 4 vCPUs (AMD EPYC).", "PBE0-D3(BJ) relaxations and vibrations, in the DFT code, 3 runs (3 to 8 atoms): 12 to 56 s each on 4 vCPUs (AMD EPYC).", "single points in four functionals, with PBE0's charges and bond orders, in the DFT code, 3 runs (3 to 8 atoms): 11 to 36 s each on 4 vCPUs (AMD EPYC).", "CCSD(T) in a triple-zeta basis, and MP2 in a quadruple-zeta one, in the DFT code (8 atoms): 10 s on 8 vCPUs (AMD EPYC).", "CCSD(T) in a triple-zeta basis, and MP2 in a quadruple-zeta one, in the DFT code, 2 runs (3 to 5 atoms): 4 to 8 s each on 4 vCPUs (AMD EPYC).", "PBE0-D3(BJ) single points of the two unrelaxed fragments, in the DFT code (3 atoms): 6 s on 4 vCPUs (AMD EPYC)."]}